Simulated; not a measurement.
{"formula": "Ca2RhCu2", "space_group": "Immm", "property": "optical response and colour of a metal", "method": {"name": "r²SCAN", "program": "dft", "known_error": "In our tests on 21 metals, its reflectance near 633 nm missed the measured one by 4 percentage points in the median, but by 19 to 28 in copper, TiN and AuAl₂, and in an earlier test by 38 in VN."}, "notes": ["The spectrum is that of independent particles, without local fields or spin–orbit coupling. The free electrons' damping isn't calculated, but taken as 0.1 eV. The transitions between bands are smeared by 0.1 eV, and their lifetimes, which would smooth peaks and dips, are left out.", "A reflectance is a flat surface's at normal incidence, and the colour is that of its mirror reflection in daylight. They and ε are means over polarisations. The film is free-standing and has that mean ε, and the sunlight is AM1.5G. The sphere is far smaller than the wavelength, and a value for a range is a mean over photon energy.", "r²SCAN puts the filled d bands of Cu too high, so any transitions from them begin too low, in a true metal by some tenths of an eV.", "The lowest plasmon is taken as the first energy at which ε₁ rises through zero with an ε₂ under 2, or under 5 if that zero is sharp. The strongest peak of energy loss can lie far higher."], "structure": {"cell": {"a": 4.458, "b": 4.957, "c": 8.818}, "sites": [["Ca", "4i", 0, 0, 0.3083], ["Rh", "2b", 0, 0.5, 0.5], ["Cu", "4g", 0, 0.251, 0]], "relaxed_in": "r²SCAN", "starting_structure": "a calculated one from the Alexandria database"}, "values": {"unscreened_plasma_energy_of_free_electrons_eV": 4.45, "least_unscreened_plasma_energy_over_polarisations_eV": 3.43, "polarisation_of_plasmon_and_onset": "along a", "lowest_plasmon_eV": 7.25, "interband_onset_eV": null, "reflectance_percent": {"450 nm": 52, "550 nm": 55, "633 nm": 57, "650 nm": 58}, "permittivity_at_633_nm": {"ε1": -3.4, "ε2": 15}, "interband_ε2": {"0.5 eV": 30, "0.75 eV": 28, "1 eV": 25, "1.25 eV": 19, "1.5 eV": 17, "2 eV": 14, "3 eV": 8.5, "5 eV": 4.0}, "plasmonic_quality_−ε1/ε2_at_633_nm": 0.23, "colour_CIELAB": {"L*": 79, "a*": -1, "b*": 3, "C*": 3}, "sunlight_absorbed_by_an_opaque_piece_percent": 43, "daylight_through_a_10_nm_film_percent": 30, "width_of_hyperbolic_range_eV": 0.0, "absorption_of_a_small_sphere_in_water_um2_per_um3": {"400 to 700 nm": 21, "700 to 1350 nm": 5.7}, "mean_interband_ε2_from_800_to_2500_nm": 24}, "ground_state": {"method": "r²SCAN", "program": "dft", "energy_above_hull_meV_per_atom": 30, "magnetic_order": "none"}, "notes_on_the_results": {"notes": ["The free electrons' plasma energy is 4.45 eV (5.5 along a, 4.2 along b and 3.4 along c). The plasmon is given for light polarised along a, where the crystal conducts best. With the transitions between bands, the lowest plasmon lies at 7.25 eV, where that polarisation's ε₁ rises through zero and ε₂, with the free electrons' part, is 1.9. By axis, the lowest plasmons are: 7.25 eV along a, none under 8 eV (a zero at 0.67 eV is too damped) along b and none under 8 eV (a zero at 0.96 eV is too damped) along c.", "For light polarised along a, the ε₂ of the transitions between bands is already over 1 at 0.3 eV, the lowest energy that is looked at, so no onset is given. A clear window, in which it stays under 1 just above the plasmon, is looked for only where the plasmon lies under 5 eV.", "At 633 nm, by axis, ε is −10 + 13i along a, −7.5 + 16i along b and 7.7 + 15i along c. Depending on the polarisation, it reflects 66% along a, 61% along b and 43% along c, a contrast of 23 points.", "The absorption of a small sphere of it in water has no strong, clear peak between 0.5 and 5 eV, but rises to 128 μm² per μm³ by 5 eV. The sphere's plasmon needs ε₁ near −3.5 and a small ε₂.", "From 3.06 eV to 4.72 eV, ε₁ is negative for one polarisation and positive for another, and that is the widest of several such stretches. But to count as hyperbolic it has to be larger in size than ε₂ in both, and no such range is 0.05 eV wide. Within that stretch it comes nearest at 4.00 eV, where ε is −4.4 + 5.2i along a, −4.8 + 5.8i along b and 1.7 + 6.7i along c."]}, "run_times": {"this_property": ["r²SCAN single point with independent-particle optics (5 atoms, 600 k-points, 83 bands, k·p interpolation between the k-points): 81 s on 4 vCPUs (AMD EPYC)."]}}